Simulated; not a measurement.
{"formula": "ScMoNi6", "space_group": "Pmm2", "property": "orbital make-up of the electronic states", "method": {"name": "r²SCAN, with Löwdin's projections of the states", "program": "our DFT code", "known_error": "In our tests on 61 crystals, our DFT code and VASP agreed within 0.05 eV on a centre and 1 point on a share nine times in ten, but another choice of orbitals often changes a share by 10 to 60% of itself, and typically moves a centre by 0.1 eV, or by 0.3 for an early metal's d and 0.7 for a metal's p."}, "notes": ["Our DFT code projects the states on free atoms' orbitals, made orthogonal by Löwdin's method, and our own script averages over energy, so counts and shares are approximate.", "A shell's centre is the mean energy of the middle 80% of its filled states, over all its element's atoms, and its marks are the means around their 10% and 90% points. Its count includes its share of the bonds, so a formally empty shell has one too.", "Energies are from the Fermi level, and states are counted down to −12 eV, or −17 for Sc 3d and Mo 4d. A shell may have gaps between its marks, so its centre is a mean and needn't be a level. Weight in a distant band can pull a mark far out, and the centre too.", "Densities of states are of both spins, and are converged to about 5%, except beside narrow peaks and in dips. Those at the Fermi level are averaged over about 0.1 eV, so beside a steep edge they take in its tail.", "The rest of the states lies in shells that aren't named, such as most elements' outer s, or in no orbital, as between the atoms. Most metals' empty p shells aren't projected on, so their neighbours' counts and shares take in part of that weight.", "The d shell of Sc is wide enough to take in part of the neighbours' states, so its weight in the filled states and at the Fermi level can be too high."], "values": {"filled_shells": {"Sc 3d": {"electrons_per_atom": 2.1, "centre_eV": -2.59, "lower_mark_eV": -4.8, "upper_mark_eV": -0.7}, "Mo 4d": {"electrons_per_atom": 5.4, "centre_eV": -3.22, "lower_mark_eV": -5.0, "upper_mark_eV": -0.8}, "Ni 3d": {"electrons_per_atom": 8.8, "centre_eV": -2.07, "lower_mark_eV": -3.8, "upper_mark_eV": -0.7}}, "states_at_the_fermi_level_per_eV_per_atom": 0.73, "mean_states_per_eV_per_atom_in_ranges_from_the_fermi_level": {"−1.5 to 0 eV": 1.67, "−0.3 to 0 eV": 0.64, "0 to 0.3 eV": 0.81, "0 to 1.5 eV": 0.67}, "shares_at_the_fermi_level_percent": {"Ni 3d": 62, "Mo 4d": 22, "Sc 3d": 5, "the rest": 11}, "states_at_the_fermi_level_per_eV_per_atom_of_its_element": {"Sc 3d": 0.27, "Mo 4d": 1.26, "Ni 3d": 0.6}}, "structure": {"cell": {"a": 4.14, "b": 5.1, "c": 4.532}, "sites": [["Sc", "1a", 0, 0, 0], ["Mo", "1d", 0.5, 0.5, 0.3028], ["Ni", "1b", 0, 0.5, 0.9817], ["Ni", "1c", 0.5, 0, 0.3617], ["Ni", "2g", 0, 0.2577, 0.4922], ["Ni", "2h", 0.5, 0.2642, 0.8088]], "relaxed_in": "r²SCAN", "starting_structure": "a calculated one, made by putting other elements into a structure from the Materials Project or the Crystallography Open Database and relaxing it with the learned potential PET-OMat"}, "ground_state": {"method": "r²SCAN", "program": "our DFT code", "energy_above_hull_meV_per_atom": 24, "magnetic_order": "none"}, "notes_on_the_results": {"notes": ["Within 1.5 eV of the Fermi level the density of states, per eV and atom and averaged over about 0.1 eV, is highest (2.60) at −1.10 eV. Within 1.5 eV of the Fermi level it is lowest (0.54) at +0.95 eV."]}, "run_times": {"this_property": ["Our DFT code, r²SCAN single point with density of states (8 atoms, 504 k-points, 3,120-point k-mesh for the density of states): 45 s on 16 vCPUs (AMD EPYC)."]}}